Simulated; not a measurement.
{"formula": "Rb2KHgF5", "space_group": "Immm", "property": "refractive index and optical absorption", "method": {"name": "r²SCAN by independent particles, moved to HSE06's gap, without excitons, local fields, phonons or spin–orbit coupling", "program": "dft", "known_error": "In our tests on 54 crystals with direct gaps over 1.2 eV, it missed the refractive index measured below the gap by 3% on average, while Abbe numbers were about a quarter too high, and absorption near the edge was often only half the measured."}, "notes": ["If p, d or f levels of Hg form a band edge, spin–orbit coupling mixes them, which can brighten a weak or forbidden transition, though not one that parity forbids, and can shrink the spread between polarisations.", "The onsets rest on HSE06's gap, which is too narrow in such halides, and leave out excitons, which lower a real edge and so take back part of that error. In our tests on five, that gap lay from 1.5 eV under the measured edge of absorption to 0.3 above it.", "The remaining notes are on the crystal's structure and ground state.", "The gap of a halide in r²SCAN is typically 25 to 35% too narrow, by our tests.", "With spin–orbit coupling a gap in r²SCAN is usually too narrow, so it needn't be nearer the real one than the gap without."], "caution": "Some of these results are doubtful; see the notes after them.", "values": {"refractive_index_at_long_wavelengths": 1.49, "electronic_permittivity": 2.21, "refractive_index_at_589_nm": 1.5, "refractive_index_at_589_nm_by_polarisation": {"along a": 1.52, "along b": 1.49, "along c": 1.5}, "birefringence_at_long_wavelengths": 0.028, "birefringence_at_589_nm": 0.032, "abbe_number": 49, "onset_of_direct_absorption_at_1_per_μm_eV": 5.76, "onset_above_band_gap_eV": 1.68, "onset_of_direct_absorption_at_10_per_μm_eV": 5.93, "direct_absorption_at_589_nm_per_μm": 0, "efficiency_of_an_ideal_solar_cell_0.5_μm_thick_by_direct_absorption_percent": 0.0}, "structure": {"cell": {"a": 4.444, "b": 6.306, "c": 13.357}, "sites": [["Rb", "4i", 0, 0, 0.2907], ["K", "2b", 0, 0.5, 0.5], ["Hg", "2d", 0.5, 0, 0.5], ["F", "2c", 0.5, 0.5, 0], ["F", "8l", 0, 0.2495, 0.1257]], "relaxed_in": "r²SCAN", "starting_structure": "a calculated one from the Alexandria database"}, "ground_state": {"method": "r²SCAN", "program": "dft", "energy_above_hull_meV_per_atom": 64, "magnetic_order": "none"}, "notes_on_the_results": {"notes": ["Every transition is moved up by 1.26 eV, which makes the least direct gap 4.58 eV, as in HSE06. The band gap in HSE06 is 4.09 eV, and without phonons nothing is absorbed between the two.", "The transition across r²SCAN's least direct gap, at Γ, is forbidden or nearly so: its Kane energy 2|p|²/m is under 0.01 eV. The first transition at that point whose mean Kane energy is 1 eV or more lies 1.54 eV higher.", "Direct absorption that is under 1 per μm, but can still matter in a thick piece, begins at the least direct gap of 4.58 eV.", "Some polarisation reaches 1 per μm at 5.34 eV, and each has done so by 5.77 eV. But they don't all reach it at once until 6.10 eV. By axis, it is first reached at 5.76 eV along a, 5.76 eV along b and 5.34 eV along c.", "Up to 12 eV, the mean ε₂, smoothed by 0.1 eV, has 5 peaks, of which the lowest in energy and the most prominent are 1.7 at 6.2 eV, 1.2 at 7.2 eV, 1.0 at 9.7 eV and 1.1 at 11.0 eV.", "Spin–orbit coupling, which is left out, narrows the least direct gap by 0.09 eV, and may move the onsets by as much."]}, "run_times": {"this_property": ["HSE06 single point with band energies (9 atoms, 48 k-points, bands at 2 k-points): 13 s on 16 vCPUs (Intel Xeon).", "r²SCAN single point with independent-particle optics (9 atoms, 120 k-points, 60-point k-mesh for the optics, 78 bands, k·p interpolation between the k-points): 39 s on 4 vCPUs (Intel Xeon).", "r²SCAN single point with independent-particle optics (9 atoms, 120 k-points, 1 k-point for the optics, 18 empty bands): 8 s on 4 vCPUs (AMD EPYC).", "Together these used 6.6 vCPU-minutes."]}}